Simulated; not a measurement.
{"formula": "CaFe2O2(PO4)2", "space_group": "Fddd", "property": "band gap", "method": {"name": "HSE06, without phonons or spin–orbit coupling", "program": "dft", "known_error": "In our tests HSE06 and r²SCAN disagreed on which magnets are half-metals, as on Co₂MnSi and Co₂FeSi, and we have no test of one spin's gap against measurement."}, "notes": ["HSE06 exaggerates a metal's splitting of the spins, and can make a half-metal of one that really has no such gap, or no moments.", "The calculation keeps the crystal's symmetry, so it could miss a gap that needs orbitals or charges to order, or atoms to pair.", "The remaining notes are on the crystal's structure and ground state.", "r²SCAN+U can choose the wrong magnetic order, or give one to a crystal that really has none."], "caution": "The crystal's structure or ground state is in some doubt; see the notes after the results.", "values": {"band_gap_eV": 0.0, "gap_of_one_spin_eV": 3.15, "sizes_of_the_largest_moments_within_atomic_spheres_μB": {"Fe": 3.69, "O": 0.28}}, "structure": {"origin_choice": 2, "cell": {"a": 7.266, "b": 11.534, "c": 15.581}, "sites": [["Ca", "8a", 0.125, 0.125, 0.125], ["Fe", "16d", 0.5, 0.5, 0.5], ["P", "16g", 0.125, 0.125, 0.3323], ["O", "16g", 0.125, 0.125, 0.5495], ["O", "32h", 0.0443, 0.3675, 0.5242], ["O", "32h", 0.109, 0.0178, 0.859]], "relaxed_in": "r²SCAN+U (U = 2.5 eV on Fe)", "starting_structure": "a calculated one from the Alexandria database"}, "ground_state": {"method": "r²SCAN+U", "program": "dft", "energy_above_hull_meV_per_atom": 118, "band_gap_eV": 0.0, "magnetic_order": "ferromagnetic", "kind_of_order_is_decided_in_this_method": false}, "notes_on_the_results": {"notes": ["The valence and conduction bands overlap, by at least 0.06 eV.", "It is a half-metal in HSE06: the minority spin has a gap of 3.15 eV, with the Fermi level about 1.4 eV above the gap's lower edge.", "In r²SCAN+U it is a half-metal too.", "The remaining notes are on the crystal's structure and ground state.", "Started from a learned potential's guess instead, DFT relaxes the crystal into another form, with space group Fddd and 11.07 Å³ per atom, which is 65 meV per atom lower, and which the energy above the hull doesn't count.", "The magnetic order is undecided, since the lowest states are too close to rank with confidence.", "The gap depends on the order: in r²SCAN+U and on the same k-points, another state, with opposed spins and no net moment, has a gap of 0.45 eV.", "The crystal comes out as a metal with its U, which suits insulators: a U favours moments, and an order of charges or orbitals that would open a gap can be missed."]}, "run_times": {"this_property": ["HSE06 single point with band energies (30 atoms, 63 k-points, bands at 11 k-points, spin-polarised): 2.1 min on 16 vCPUs (AMD EPYC).", "HSE06 single point with band energies (30 atoms, 63 k-points, bands at 11 k-points, spin-polarised): 96 s on 32 vCPUs (AMD EPYC).", "PBEsol+U single point, 2 runs (30 atoms, 12 k-points, spin-polarised): 15 to 17 s each on 4 vCPUs (AMD EPYC).", "PBEsol+U search for the lowest filling of the orbitals (30 atoms, 12 k-points, spin-polarised, light settings): 22 s on 4 vCPUs (AMD EPYC).", "Together these used 89 vCPU-minutes."]}}